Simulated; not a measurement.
{"material": "amorphous La₆₆Hf₁₇Zr₁₇ oxide", "family": "amorphous high-κ oxides", "design": {"base": "La", "second": "Zr", "second_percent": 17, "third": "Hf", "third_percent": 17, "fourth": null, "fourth_percent": 0, "nitrogen": 0}, "nominal_atomic_percent": {"Hf": 6.37, "La": 24.72, "O": 62.55, "Zr": 6.37}, "method": "One cell of this glass, which learned potentials quenched from the melt and DFT then relaxed. One cell's values scatter about the glass's. Springs kept the hot anions from pairing. So fast a quench leaves more disorder than a real glass has, and the composition may really crystallise or unmix. VASP then calculated the cells in r²SCAN+rVV10 at one k-point, without spin. A cell counts as relaxed if no force is over 0.15 eV/Å. A learned potential proposes how the ions follow a strain or a field, and directions in which it slides are pinned. That can leave one cell's modulus a fifth too high. The moduli are Voigt's averages, an upper bound. Neighbours are counted within 1.32 times the cation's usual distance to its three nearest anions, and their means are over the cations. The mean bond length averages each kind of bond's median. The formation energy is from the elements' crystals and molecules, whose runs had their own cutoff and k-meshes, with no correction. The electrons' responses are plain r²SCAN's. The spectrum is of independent electrons on a finer mesh, with the empty bands raised by HSE06's shift. Tauc's line is fitted where α is 30,000 to 200,000 per cm, and no gap is given where it ends well below the cells' lowest transitions. The index is at 633 nm, from ε∞ in a finite field, with that spectrum's dispersion.", "check_against_measurements": {"summary": "Against measurements on dense films and bulk glasses of oxides and oxynitrides, this method's mean error, and its root-mean-square error in a change, were: density 1% low and 5% (45 cases); Young's modulus 18% low and 21% (29 cases); index 1% high and 3% (34 cases); dielectric constant κ 3% low and 37% (76 cases); Tauc gap 13% low and 23% (31 cases, and 1 with no value). Over amorphous materials of all sorts, they were 1% high and 2% for 50 bond lengths, and 1% high and 13% for 53 coordination numbers. No formation energy or thermal conductivity was compared.", "properties": {"density": {"bar": "met", "least_change_taken_as_resolved": "12%"}, "Young's modulus": {"bar": "missed, with an error in a change of 21% (23% among films), against a bar of 11% and 64% for predicting no change", "least_change_taken_as_resolved": "26%"}, "refractive index": {"bar": "missed, with an error in a change of 4.1% among films, against a bar of 3.5% and 19% for predicting no change", "least_change_taken_as_resolved": "7%"}, "dielectric constant κ": {"bar": "missed, with an error in a change of 37% (45% among films), against a bar of 15% and 90% for predicting no change", "least_change_taken_as_resolved": "57%"}, "Tauc gap": {"bar": "missed, with an error in a change of 23%, against a bar of 9% and 39% for predicting no change", "least_change_taken_as_resolved": "26%"}, "mean bond length": {"bar": "missed, with an error in a change of 2.7% among films, against a bar of 2% and 22% for predicting no change", "least_change_taken_as_resolved": "4%"}, "mean coordination number": {"bar": "missed, with an error in a change of 13% (15% among films), against a bar of 10% and 69% for predicting no change", "least_change_taken_as_resolved": "17%"}}}, "known_limit": "In the comparison with measurements, five of nine films with much La or Zr had a calculated κ of 1.6 to 1.8 times the measured one, though two of LaLuO₃ had a third too little. So a rise in κ that comes from adding either may not be real.", "atoms_in_the_cell": {"Hf": 7, "La": 26, "O": 65, "Zr": 6}, "density_g_per_cm3": 6.705, "youngs_modulus_gpa": 84.5, "mean_coordination": 6.641, "mean_bond_length_angstrom": 2.363, "formation_energy_ev_per_atom": -3.702, "static_dielectric_constant": 25.812, "refractive_index": 2.092, "tauc_gap_ev": 5.201, "bulk_modulus_gpa": 79.379, "shear_modulus_gpa": 31.945, "electronic_dielectric_constant": 4.239, "hse06_gap_between_levels_at_gamma_ev": 5.163, "failures": [], "structure_from_the_learned_potential": {"cubic_cell_side_angstrom": 11.742, "positions_angstrom": {"Hf": [[4.597, 7.947, 8.581], [1.561, 9.44, 10.076], [7.548, 2.172, 9.281], [7.2, 7.164, 6.158], [1.107, 5.882, 2.336], [11.303, 1.341, 4.936], [0.978, 4.284, 5.574]], "La": [[9.098, 10.825, 5.66], [0.732, 1.507, 1.61], [7.261, 9.125, 3.083], [10.806, 0.263, 9.768], [10.226, 8.162, 8.971], [5.109, 9.911, 5.658], [3.805, 0.295, 10.535], [10.37, 7.034, 5.354], [9.727, 3.927, 3.415], [10.629, 3.761, 8.09], [3.409, 6.898, 5.187], [0.374, 4.409, 11.005], [6.563, 5.447, 2.819], [1.512, 9.819, 6.62], [3.492, 9.547, 2.085], [0.167, 9.579, 3.084], [4.175, 4.257, 8.8], [7.079, 3.773, 5.952], [2.952, 0.381, 4.281], [6.389, 8.464, 11.562], [7.651, 5.691, 9.381], [3.448, 6.313, 11.595], [6.447, 1.341, 2.723], [9.66, 6.896, 0.871], [9.197, 11.348, 1.416], [7.198, 10.473, 8.812]], "O": [[11.402, 9.529, 10.544], [4.945, 10.942, 3.44], [0.972, 0.298, 6.001], [5.974, 2.889, 7.876], [8.326, 1.837, 1.344], [9.492, 10.195, 7.989], [0.471, 2.017, 8.951], [7.495, 7.327, 1.656], [10.727, 4.759, 5.675], [8.04, 5.841, 4.765], [2.236, 4.97, 4.038], [6.277, 8.528, 7.443], [9.495, 1.434, 5.59], [8.379, 7.786, 10.446], [4.975, 5.042, 4.792], [2.753, 9.514, 4.552], [1.733, 4.199, 7.482], [5.442, 6.622, 9.939], [4.428, 4.232, 11.191], [5.863, 0.699, 9.153], [9.607, 5.197, 10.873], [9.766, 2.554, 10.126], [8.557, 4.842, 1.627], [6.614, 11.507, 6.718], [1.954, 7.602, 2.636], [8.432, 0.412, 9.75], [0.139, 2.893, 3.832], [1.791, 11.199, 2.467], [3.577, 8.735, 6.983], [10.999, 6.078, 3.134], [5.144, 9.559, 9.731], [0.772, 8.334, 8.291], [10.911, 3.394, 1.086], [2.807, 7.806, 9.728], [6.463, 5.667, 7.289], [8.337, 8.67, 5.189], [2.221, 4.606, 1.165], [11.27, 9.291, 5.273], [7.113, 10.278, 0.969], [7.497, 3.276, 3.748], [8.394, 3.508, 7.985], [5.054, 3.633, 2.423], [7.247, 3.516, 10.647], [2.942, 2.191, 2.767], [0.067, 2.615, 6.478], [1.16, 6.412, 6.114], [4.905, 1.293, 0.621], [4.707, 7.71, 1.275], [2.513, 2.653, 5.547], [7.951, 11.304, 3.58], [2.294, 1.948, 11.605], [2.732, 10.105, 11.57], [0.336, 6.383, 0.53], [2.243, 5.219, 9.873], [8.921, 6.926, 7.36], [11.492, 5.817, 8.916], [3.643, 11.672, 6.56], [5.152, 2.085, 5.162], [11.051, 0.343, 0.246], [9.831, 9.097, 2.19], [1.733, 11.037, 8.941], [3.496, 1.927, 8.446], [3.643, 6.244, 7.608], [5.715, 7.792, 4.701], [10.959, 0.073, 3.382]], "Zr": [[3.786, 2.954, 0.868], [5.116, 1.158, 7.211], [1.723, 1.776, 7.442], [9.017, 3.384, 0.137], [3.874, 3.49, 4.174], [1.596, 6.369, 8.256]]}}, "structure_relaxed_by_dft": {"cubic_cell_side_angstrom": 11.689, "positions_angstrom": {"Hf": [[4.571, 7.913, 8.542], [1.532, 9.388, 10.059], [7.543, 2.113, 9.297], [7.159, 7.105, 6.121], [1.091, 5.83, 2.308], [11.226, 1.395, 4.942], [0.968, 4.287, 5.554]], "La": [[9.07, 10.821, 5.609], [0.727, 1.466, 1.632], [7.306, 9.054, 3.052], [10.746, 0.257, 9.698], [10.196, 8.133, 8.901], [5.128, 9.861, 5.628], [3.804, 0.256, 10.474], [10.321, 7.018, 5.314], [9.645, 3.929, 3.387], [10.534, 3.824, 8.066], [3.377, 6.899, 5.133], [0.473, 4.249, 10.941], [6.485, 5.47, 2.773], [1.523, 9.809, 6.602], [3.532, 9.474, 2.091], [0.153, 9.552, 3.047], [4.218, 4.263, 8.762], [7.051, 3.713, 5.912], [2.931, 0.386, 4.282], [6.347, 8.383, 11.506], [7.624, 5.646, 9.313], [3.403, 6.293, 11.578], [6.393, 1.31, 2.713], [9.674, 6.873, 0.802], [9.098, 11.313, 1.279], [7.195, 10.398, 8.801]], "O": [[11.332, 9.402, 10.574], [4.909, 10.935, 3.451], [0.915, 0.329, 6.031], [5.958, 2.857, 7.857], [8.296, 1.839, 1.345], [9.526, 10.254, 7.978], [0.453, 2.126, 8.991], [7.522, 7.302, 1.593], [10.657, 4.75, 5.632], [8.01, 5.832, 4.702], [2.226, 4.959, 4.004], [6.257, 8.462, 7.426], [9.387, 1.548, 5.503], [8.328, 7.777, 10.346], [4.954, 5.022, 4.793], [2.765, 9.416, 4.521], [1.726, 4.198, 7.46], [5.407, 6.585, 9.899], [4.401, 4.222, 11.141], [5.861, 0.671, 9.126], [9.583, 5.125, 10.744], [9.622, 2.475, 10.032], [8.499, 4.833, 1.566], [6.624, 11.451, 6.696], [1.975, 7.547, 2.556], [8.36, 0.303, 9.961], [0.147, 2.913, 3.822], [1.802, 11.117, 2.452], [3.569, 8.71, 6.955], [10.937, 6.101, 3.087], [5.105, 9.528, 9.694], [0.787, 8.345, 8.266], [10.86, 3.367, 1.07], [2.786, 7.759, 9.69], [6.428, 5.613, 7.262], [8.29, 8.666, 5.232], [2.198, 4.529, 1.159], [11.225, 9.27, 5.251], [6.992, 10.219, 0.97], [7.429, 3.281, 3.692], [8.339, 3.444, 7.943], [4.995, 3.667, 2.399], [7.178, 3.495, 10.6], [2.946, 2.154, 2.76], [0.038, 2.64, 6.486], [1.148, 6.406, 6.075], [4.877, 1.261, 0.608], [4.758, 7.562, 1.356], [2.484, 2.657, 5.54], [7.916, 11.254, 3.543], [2.243, 1.961, 11.544], [2.762, 10.009, 11.532], [0.382, 6.316, 0.482], [2.253, 5.192, 9.823], [8.885, 6.848, 7.322], [11.438, 5.855, 8.831], [3.637, 11.583, 6.544], [5.116, 2.054, 5.144], [11.025, 0.31, 0.23], [9.764, 9.074, 2.151], [1.675, 11.025, 8.961], [3.496, 1.919, 8.424], [3.648, 6.227, 7.546], [5.716, 7.744, 4.648], [10.929, 0.103, 3.393]], "Zr": [[3.763, 2.93, 0.85], [5.106, 1.141, 7.188], [1.692, 1.819, 7.47], [8.97, 3.381, 0.132], [3.844, 3.488, 4.158], [1.606, 6.35, 8.219]]}}, "run_times": ["melt and quench on the learned potential PET-MAD-S 1.6 (with VASP's single points, to correct its pressure), 6 runs (96 to 104 atoms): 6,926 to 13,780 s each on 4 vCPUs (AMD EPYC).", "r²SCAN+rVV10 relaxation in VASP, 6 runs (96 to 104 atoms): 772 to 5,467 s each on 16 vCPUs (AMD EPYC, Intel Xeon).", "r²SCAN response to a field in VASP, 4 runs (96 to 104 atoms): 3,864 to 5,807 s each on 16 vCPUs (AMD EPYC).", "r²SCAN+rVV10 force constants in VASP, 4 runs (96 to 104 atoms): 1,505 to 2,125 s each on 16 vCPUs (AMD EPYC).", "r²SCAN+rVV10 elastic constants in VASP, 6 runs (96 to 104 atoms): 1,849 to 4,396 s each on 16 vCPUs (AMD EPYC, Intel Xeon).", "HSE06 levels in VASP, 4 runs (96 to 104 atoms): 381 to 630 s each on 16 vCPUs (AMD EPYC, Intel Xeon).", "r²SCAN optical spectrum in VASP, 4 runs (96 to 104 atoms): 928 to 1,881 s each on 16 vCPUs (AMD EPYC, Intel Xeon)."]}